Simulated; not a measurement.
{"property": "adsorption energy", "adsorbate": "SiH2Cl2", "adsorbate_name": "dichlorosilane", "adsorbate_formula": "H2Cl2Si", "surface": "Ir(111), with a quarter layer of O in fcc hollows (2×2)", "series": ["Adsorption of the chlorosilanes on Ir(111), with a quarter layer of O in fcc hollows (2×2), changing the number of Cl", "Adsorption of the disubstituted silanes, SiH2X2, on Ir(111), with a quarter layer of O in fcc hollows (2×2), changing the group X", "Adsorption of SiH2Cl2 on metals with adsorbed O, changing the metal, with its usual cover of O"], "definition": "The energy of the slab with one adsorbate, less those of the relaxed clean slab and the free adsorbate, so that a negative one means binding. It has no zero-point, thermal or spin–orbit term.", "method": "Plane-wave PAW DFT, with a dipole correction and Gaussian smearing of 0.2 eV, extrapolated to none. r²SCAN+rVV10 relaxed the slabs at a cutoff of 570 eV with a shifted 2×2 mesh, and their energies are single points with a shifted 3×3 mesh. rev-vdW-DF2 and vdW-DF2 each relaxed the lowest structure and its references again, with no search of its own (so a looser form may be lower in it) and with the slab scaled to its own lattice, at 510 eV (570 for vdW-DF2). The free adsorbate is in a box, at Γ with 0.01 eV of smearing. The DFT code's cutoffs are the middle of a smooth edge, and its single points have its search for lower electronic states. The slab's runs have no spin.", "slab": "The slab was cut from the bulk crystal, with 4 atomic layers. The lowest 2 are held at the bulk's places. Its cell has 64 Ir and 4 O, and one adsorbate on one side, which is 0.98 per nm².", "search": "The learned potential PET-MAD with D3 and another learned potential proposed poses from 208 starts and 48 further moves. DFT took a few steps in 10 trials, and went on to relax 7. The search was for the whole molecule, and didn't look for its reactions, whose products may lie much lower. Whichever whole structure was lowest was relaxed further, with a tolerance of 0.005 eV/Å, and 1 that then reacted was dropped, with any similar ones. Starts were put in contact, so a barrier may lie between the gas and a structure here.", "known_errors": "This sort of face wasn't checked against measurements. On others r²SCAN+rVV10 mostly bound small adsorbates too strongly, with mean errors of 23% for atoms, radicals and CO on bare metals, 31% for other molecules there and 41% on bare conducting compounds. Against the RPA on its own structures, on Cu, Ru, Mo and TiN, r²SCAN+rVV10 bound molecules more strongly by 0.42 eV on average (44%, in 38 cases), and atoms and radicals by 0.45 eV (12%, in 17). rev-vdW-DF2 did so by 21% and 13%. In 70 random cases, two searches that were at least as thorough as this one differed by over 0.05 eV in five (by up to 1.2 eV, or about 50%), and in a sixth only one of them found a minimum with the molecule whole. So a lower structure is missed in a few per cent or more. In 25 cases, 1.3 to 2 times the area moved the energy by 0.02 eV on average (1%), and 0.19 at most. On ten metallic faces two more held layers moved CO's and O's energies by 0.06 eV on average (2%), and by 0.13 at most. ", "adsorption_energy_eV": {"r²SCAN+rVV10": -0.73, "rev-vdW-DF2": -0.58, "vdW-DF2": -0.4}, "agreement": "The 3 functionals agree on the sign. They span 0.33 eV, or 45% of r²SCAN+rVV10's value.", "lower_product_from_another_start": {"about": "So in r²SCAN+rVV10 the whole adsorbate is at best metastable. The barrier to this wasn't calculated and may be high, and other products may lie lower.", "binding": "It is split into ClHSi (bonded to the surface's Ir and O), OH (with O from the slab, with no bond to the surface) and Cl (bonded to the surface's Ir). Within the adsorbate 1 Si–H and 1 Si–Cl bonds opened. Within the slab 3 Ir–O bonds opened.", "energy_from_the_same_zero_eV": {"r²SCAN+rVV10": -3.3, "rev-vdW-DF2": -2.96, "vdW-DF2": -2.08}}, "log10_of_the_desorption_rate_per_s": {"about": "Only an estimate, which takes the binding energy for the barrier. Its prefactor of 1e16 per second is assumed, and could be off by two or three powers of ten. Each 0.1 eV of error in the energy is about another, and r²SCAN+rVV10 mostly binds too strongly, so the true rate is probably higher, and may lie outside the range. A reaction may come first.", "150 °C": {"r²SCAN+rVV10": 7, "range_over_the_functionals": [7, 11]}, "300 °C": {"r²SCAN+rVV10": 10, "range_over_the_functionals": [10, 12]}}, "in_r²SCAN+rVV10": {"geometry": {"about": "A bond here is a distance within 0.4 Å of the sum of two covalent radii, or 0.3 Å with H.", "binding": "1 of its Cl is bonded to 1 Ir of the surface.", "bonds_to_the_surface": {"adsorbate Cl (which had bonds to 1 Si) to surface Ir": {"ang": [2.54], "bond_index_ICOBI": [0.21]}}, "height_of_its_lowest_Cl_over_the_outermost_O_ang": 1.34, "its_most_changed_bonds_free_and_adsorbed_ang": {"Si–Cl": [[2.04, 2.11], [2.04, 2.036]], "Si–H": [[1.473, 1.467], [1.473, 1.468]]}, "largest_move_in_the_slab_but_for_H_ang": {"Ir": 0.07}, "shortest_distance_to_its_periodic_images_ang": 7.99}, "parts_of_the_energy_eV": {"straining_the_slab": 0.05, "straining_the_adsorbate": 0.07, "joining_the_two_in_those_shapes": -0.85}, "rVV10's_term_within_the_whole_eV": -0.4, "bader_charges_e": {"net_on_the_adsorbate's_atoms": 0.11, "at_its_closest_bonds_before_and_after": {"adsorbate Cl (which had bonds to 1 Si)": [-0.78, -0.68], "surface Ir": [-0.06, 0.03]}}, "dipole_of_the_free_adsorbate_debye": 1.12, "work_function_clean_and_covered_eV": [5.76, 5.3], "d_band_centre_of_the_clean_site_from_the_fermi_level_eV": {"Ir": -2.27}, "vibrations": {"about": "Harmonic and unscaled. The slab is fixed but for atoms bonded to the adsorbate (unless 6.5 or more times as heavy as their partner), so some modes are partly the slab's. The zero-point change is with all of it fixed. The adsorbed list has only modes with over 12% of their kinetic energy on the adsorbate. Modes against the surface are rough, and those under 100 cm⁻¹ aren't listed.", "free_per_cm": [2277, 2264, 956, 874, 713, 596, 584, 522, 186], "adsorbed_per_cm": [2319, 2289, 903, 821, 682, 576, 561, 464, 220], "change_of_zero_point_energy_on_adsorption_eV": 0.02}, "other_relaxed_structures": [{"binding": "1 of its Cl is bonded to 1 Ir of the surface.", "closest_bonds": ["adsorbate Cl (which had bonds to 1 Si) to surface Ir, 2.56 Å"], "energy_from_the_same_zero_eV": -0.7}], "structure": {"about": "In Å, from the slab's nearest atom, with z along the outward normal.", "cell_ang": [[10.844, 0.0, 0.0], [-5.422, 9.391, 0.0], [0.0, 0.0, 29.0]], "adsorbate": ["Si -1.55 -0.90 3.44", "H -2.77 -0.21 3.01", "H -1.48 -2.33 3.12", "Cl -1.26 -0.61 5.44", "Cl 0.10 0.06 2.54"], "nearest_atoms_of_the_slab": ["Ir 0.00 0.00 0.00", "O -2.70 1.58 1.20", "O 0.01 -3.13 1.20", "Ir -2.72 -0.07 0.00", "Ir -1.42 -2.32 0.00", "O 2.71 1.57 1.20", "Ir 1.30 2.40 0.00", "Ir 2.73 -0.07 -0.01", "Ir -1.29 2.40 -0.01", "Ir 1.43 -2.32 -0.01", "Ir -4.01 -2.32 0.00"]}}, "as_the_other_functionals_relaxed_it": {"rev-vdW-DF2": {"lattice_longer_by_percent": 0.6, "bond_from_its_Cl_to_Ir_ang": 2.58}, "vdW-DF2": {"lattice_longer_by_percent": 4.0, "binding": "No atom of it is within bonding distance of the surface, and it has no ordinary hydrogen bond.", "distance_from_its_Cl_to_Ir_ang": 3.17}}, "orbital_levels_from_the_vacuum_eV": {"about": "An empty level within 1.2 eV of the vacuum is left out.", "r²SCAN+rVV10": {"free_adsorbate": {"highest_filled": -8.08}}}, "runs_below": "They are those on the slab with its adsorbate, and any that ran out of memory. The references' had like inputs, and are left out with their warnings. The first steps were stopped after six on purpose, which the DFT code can call a failure.", "run_times": ["relaxations with a learned potential, and not DFT (73 atoms): 20 s on one shared H100.", "search for poses with the learned potential PET-MAD-S 1.6.0 and D3 (73 atoms): 1,264 s on 16 vCPUs (AMD EPYC).", "r²SCAN+rVV10 first steps from several poses in the DFT code, 3 runs (73 atoms): 525 to 1,363 s each on 8 vCPUs (AMD EPYC, Intel Xeon).", "r²SCAN+rVV10 relaxation, 9 runs (73 atoms): 73 to 1,004 s each on 8 vCPUs (AMD EPYC, Intel Xeon).", "r²SCAN+rVV10 forces at displaced structures, for vibrations, in the DFT code, 2 runs (73 atoms): 3,188 to 4,221 s each on 8 vCPUs (AMD EPYC, Intel Xeon).", "r²SCAN+rVV10 single point, 5 runs (73 atoms): 436 to 1,155 s each on 8 vCPUs (AMD EPYC, Intel Xeon).", "rev-vdW-DF2 relaxation, 2 runs (73 atoms): 149 to 233 s each on 8 vCPUs (AMD EPYC, Intel Xeon).", "rev-vdW-DF2 single point, 2 runs (73 atoms): 127 to 144 s each on 8 vCPUs (AMD EPYC, Intel Xeon).", "vdW-DF2 relaxation, 2 runs (73 atoms): 355 to 611 s each on 8 vCPUs (AMD EPYC, Intel Xeon).", "vdW-DF2 single point, 2 runs (73 atoms): 49 to 86 s each on 16 vCPUs (AMD EPYC)."]}